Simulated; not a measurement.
{"formula": "GdLu3S6", "space_group": "P2_1/m", "property": "lattice thermal conductivity", "of": {"temperature_K": 600}, "method": {"name": "the phonons' Boltzmann equation with three-phonon, four-phonon and isotope scattering but none by spins, and wave-like tunnelling between branches, on forces from r²SCAN", "program": "The DFT code, phono3py 4.13 and FourPhonon 1.3, with our own scripts for the force constants", "known_error": "In our test of r²SCAN near 300 K on 44 crystals that are bonded in three dimensions, it lay typically 13% above single crystals' measured values and 50% above polycrystals', and one in ten was off by a factor of 2. None of those was a metal or a magnet, or held hydrogen."}, "notes": ["The conductivity is a mean over directions, for the perfect lattice as it is at 0 K, whether or not that survives to this temperature.", "The force constants were fitted to the forces in 70 randomly displaced supercells, with Born charges found by perturbation theory with PBEsol, on the crystal as relaxed in that.", "The forces are those of the ferromagnetic state that was calculated, at 0 K. Heat that the spins carry is left out, and so is their scattering of phonons. That scattering would lower the lattice's part, above all where the spins are disordered. In our test at 300 K, MnF₂, MnO and MnTe, and NiO and Fe₂O₃ with a U, came out at 0.7 to 1.4 times their measured conductivities, but Cr₂O₃ at 3.4 times.", "The strongest bonds set the cubic forces' share, which says little of a loosely held atom.", "The carriers' medians are weighted by the heat that each mode carries, and that of the free path needn't be the product of the other two. These medians follow whichever modes still carry the heat, so more scattering can raise them.", "Branches are counted from the lowest at each wavevector.", "The phonons' mesh has 325 wavevectors, and a listed mode's share of the heat is that of all its equivalent wavevectors together. The modes nearest Γ also stand for the longer waves that the mesh misses, so their shares, and those of the lowest frequencies, depend on the mesh.", "Tunnelling between branches is in the conductivity, and is left out of the shares of the heat and of the medians.", "An element's sites are numbered in the order in which the structure lists them.", "The heat capacity and the diffusivity too are the vibrations' alone.", "Wavevectors q are in the reciprocal axes of the conventional cell.", "The remaining notes are on the crystal's structure and ground state.", "The gap in r²SCAN is typically 20 to 30% too narrow, by our tests.", "r²SCAN can choose the wrong magnetic order, or give one to a crystal that really has none."], "caution": "The crystal's structure or ground state is in some doubt; see the notes after the results.", "values": {"conductivity_W_per_m_K": 1.7, "conductivity_by_axis_W_per_m_K": {"a": 1.2, "b": 2.1, "c": 1.6}, "principal_conductivities_W_per_m_K": [1.2, 1.7, 2.1], "isotopically_pure_conductivity_W_per_m_K": 1.7, "conductivity_in_100_nm_grains_W_per_m_K": 1.4, "conductivity_by_axis_within_one_100_nm_grain_W_per_m_K": {"a": 0.96, "b": 1.8, "c": 1.2}, "frequency_below_which_heat_is_carried_in_100_nm_grains_cm-1": {"50%": 53, "90%": 108}, "percent_of_heat_by_the_lowest_three_branches_in_100_nm_grains": 50, "lattice_thermal_diffusivity_mm2_per_s": 0.91, "isochoric_heat_capacity_MJ_per_m3_K": 1.83, "heat_carriers": {"median_free_path_nm": 15, "median_speed_km_per_s": 2.1, "median_lifetime_ps": 7.3, "percent_of_heat_capacity_that_carries_half_the_heat": 0.91}, "frequency_below_which_heat_is_carried_cm-1": {"50%": 44, "90%": 100}, "percent_of_heat_by_frequency_cm-1": {"0 to 20": 8, "20 to 40": 35, "40 to 60": 22, "60 to 80": 13, "80 to 100": 11, "100 to 120": 4, "120 to 140": 3, "over 140": 4}, "percent_of_heat_by_branch": {"1": 16, "2": 21, "3": 22, "4": 5, "5": 3, "6": 4, "7 to 60": 30}, "modes_that_carry_the_most_heat": [{"branch": 3, "at": "q = (0, 0, 1/5)", "equivalent_wavevectors": 2, "frequency_cm-1": 30, "speed_km_per_s": 4.7, "lifetime_ps": 31, "percent_of_heat": 4.8}, {"branch": 3, "at": "q = (0, 1/13, 0)", "equivalent_wavevectors": 2, "frequency_cm-1": 30, "speed_km_per_s": 4.5, "lifetime_ps": 23, "percent_of_heat": 3.7}, {"branch": 3, "at": "q = (0, 1/13, 1/5)", "equivalent_wavevectors": 4, "frequency_cm-1": 41, "speed_km_per_s": 4.2, "lifetime_ps": 12, "percent_of_heat": 2.7}, {"branch": 3, "at": "q = (1/5, 0, 0)", "equivalent_wavevectors": 2, "frequency_cm-1": 29, "speed_km_per_s": 4.4, "lifetime_ps": 18, "percent_of_heat": 2.5}, {"branch": 2, "at": "q = (1/5, 1/13, 0)", "equivalent_wavevectors": 4, "frequency_cm-1": 25, "speed_km_per_s": 2.6, "lifetime_ps": 23, "percent_of_heat": 2.0}, {"branch": 2, "at": "q = (0, 1/13, 1/5)", "equivalent_wavevectors": 4, "frequency_cm-1": 24, "speed_km_per_s": 2.5, "lifetime_ps": 24, "percent_of_heat": 2.0}, {"branch": 3, "at": "q = (1/5, 1/13, 0)", "equivalent_wavevectors": 4, "frequency_cm-1": 38, "speed_km_per_s": 3.9, "lifetime_ps": 9.6, "percent_of_heat": 1.9}, {"branch": 1, "at": "q = (0, 0, 1/5)", "equivalent_wavevectors": 2, "frequency_cm-1": 16, "speed_km_per_s": 2.5, "lifetime_ps": 40, "percent_of_heat": 1.7}], "heat_capacity_weighted_anharmonic_linewidth_percent_of_frequency": 3.9, "cubic_forces_at_classical_thermal_displacements_percent_of_harmonic": 23, "four_phonon_percent_of_heat_carrying_phonons_scattering": 10, "tunnelling_percent_of_conductivity": 15}, "structure": {"cell": {"a": 10.881, "b": 3.884, "c": 11.114, "beta": 109.04}, "sites": [["Gd", "2e", 0.0472, 0.25, 0.1941], ["Lu", "2e", 0.161, 0.25, 0.5859], ["Lu", "2e", 0.4383, 0.25, 0.333], ["Lu", "2e", 0.6815, 0.25, 0.0014], ["S", "2e", 0.1153, 0.25, 0.9635], ["S", "2e", 0.3948, 0.25, 0.5602], ["S", "2e", 0.4769, 0.25, 0.1126], ["S", "2e", 0.7379, 0.25, 0.7728], ["S", "2e", 0.8038, 0.25, 0.2507], ["S", "2e", 0.9188, 0.25, 0.5945]], "relaxed_in": "r²SCAN", "starting_structure": "a measured one from the Crystallography Open Database"}, "ground_state": {"method": "r²SCAN", "program": "dft", "energy_above_hull_meV_per_atom": 3, "magnetic_order": "ferromagnetic", "kind_of_order_is_decided_in_this_method": false}, "notes_on_the_results": {"notes": ["The direction of the lowest principal value lies 3° from a.", "The conductivity would be 10% higher without four-phonon scattering, and 1% lower in the relaxation-time approximation.", "Our own correction for the longest sound waves, which phono3py's mesh samples poorly, gives 12% of the conductivity.", "The grains' walls are taken to scatter every phonon. The conductivity in grains includes 0.26 W/(m K) of tunnelling, which was calculated again with the walls' scattering added to the modes' widths. The values by axis within one grain include tunnelling.", "Tunnelling isn't calculated again for the mean values without four-phonon scattering and with one isotope of each element, but is held at 0.26 W/(m K).", "By the fitted force constants, the lowest optical mode at Γ is 41 cm⁻¹, moving the atoms mostly along b, with 79% of its kinetic energy on Lu (43% on Lu1 and 24% on Lu3) and 18% on S; and the lowest mode of the waves that double the cell, at q = (1/2, 0, 0), is 27 cm⁻¹, moving the atoms mostly along b, with 56% of its kinetic energy on Lu (51% on Lu1), 23% on Gd and 20% on S. Under 40 cm⁻¹ the fit can be off by tens of cm⁻¹, and can hide a weak instability. A mode can be low because its atoms are heavy, so these shares needn't show which atom is held most loosely.", "A separate calculation of its harmonic spectrum, by frozen waves, found no imaginary mode at its own wavevectors.", "The remaining notes are on the crystal's structure and ground state.", "The magnetic order is undecided, since the lowest states are too close to rank with confidence.", "The gap depends on the order: in r²SCAN and on the same k-points, another state, with opposed spins and no net moment, has a gap that is 0.05 eV wider."]}, "run_times": {"this_property": ["Drawing of randomly displaced supercells: 1 s on 4 vCPUs (AMD EPYC).", "r²SCAN single point, 74 runs (spin-polarised): from 35 s (60 atoms, 5 k-points) to 3.5 min (100 atoms, 12 k-points) on 16 vCPUs, summing to 1.8 h.", "PBEsol single point (20 atoms, 24 k-points, spin-polarised): 29 s on 4 vCPUs (AMD EPYC).", "PBEsol single point, 2 runs (20 atoms, spin-polarised): 19 s (90 k-points) and 26 s (128 k-points) on 16 vCPUs (AMD EPYC).", "PBEsol relaxation (20 atoms, 48 k-points, spin-polarised, 6 steps): 26 s on 16 vCPUs (AMD EPYC).", "PBEsol single point with band energies, 2 runs (20 atoms, 90 k-points, spin-polarised): 18 s (bands at 5 k-points) and 54 s (bands at 114 k-points) on 16 vCPUs (AMD EPYC).", "PBEsol DFPT permittivity and Born charges with their ground state (20 atoms, 56 k-points, further k-points of its own for the field's response, spin-polarised): 3.5 min on 16 vCPUs (AMD EPYC).", "phono3py and FourPhonon, phonon Boltzmann transport with three-phonon scattering and randomly sampled four-phonon processes, after a fit of force constants to given forces (20 atoms, 325 three-phonon q-points): 8.8 min on 16 vCPUs (AMD EPYC).", "Together these used 33 vCPU-hours."]}}